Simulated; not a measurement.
{"formula": "LaGaO3", "space_group": "I4/mcm", "property": "relaxed structure and formation energy", "method": {"name": "r²SCAN", "program": "dft", "known_error": "On oxides and halides in our tests, it missed measured formation enthalpies by 0.07 eV per atom and volumes by 1% on average. Its competing phases and elements may have used one too. Put on one zero, their energies agreed within 0.13 meV per atom in nine of ten, but about one magnetic run in fifty ended in another state."}, "notes": ["A learned potential took the relaxation's first steps, and DFT finished it. No distortion of lower symmetry was looked for, except any that an order of spins or orbitals brings, so the crystal may be unstable against one.", "The hull is built from a list of measured and predicted phases of these elements, in the same method. Most of those were relaxed by a learned potential and then loosely by DFT, which in a few left the potential's cell as it was.", "A label such as O1 counts that element's sites, in the structure's order.", "The formation energy is relative to double hcp La, α-Ga and O₂ molecules.", "The gap in r²SCAN is typically 20 to 30% too narrow, by our tests."], "structure": {"cell": {"a": 5.471, "c": 7.847}, "sites": [["La", "4b", 0, 0.5, 0.25], ["Ga", "4c", 0, 0, 0], ["O", "4a", 0, 0, 0.25], ["O", "8h", 0.1996, 0.6996, 0]], "relaxed_in": "r²SCAN", "before_relaxation": {"source": "a calculated one from the Open Quantum Materials Database", "space_group": "I4/mcm", "cell": {"a": 5.465, "c": 7.856}, "sites": [["La", "4b", 0, 0.5, 0.25], ["Ga", "4c", 0, 0, 0], ["O", "4a", 0, 0, 0.25], ["O", "8h", 0.1945, 0.6945, 0]]}}, "values": {"formation_energy_eV_per_atom": -2.96, "energy_above_hull_meV_per_atom": 6, "cohesive_energy_eV_per_atom": 6.02, "band_gap_eV": 3.98, "gap_is_direct": false, "least_direct_gap_eV": 4.18, "density_g_per_cm3": 7.26, "volume_Å3_per_atom": 11.75, "magnetic_order": "none", "dimensions_of_bonding": 3, "is_polar": false, "nearest_neighbours_Å": {"Ga–O": 1.96, "La–O": 2.5}, "neighbours": {"La": "12 O (4 at 2.50, 4 at 2.74 and 4 at 3.04 Å) [distorted LaO₁₂ cuboctahedron]", "Ga": "6 O (2 at 1.96 and 4 at 1.97 Å) [GaO₆ octahedron]", "O1": "2 Ga at 1.96 Å (180° apart) and 4 La at 2.74 Å", "O2": "2 Ga at 1.97 Å (157° apart) and 4 La (2 at 2.50 and 2 at 3.04 Å)"}, "shortest_distances_of_other_pairs_Å": {"La–Ga": 3.37, "La–La": 3.87, "Ga–Ga": 3.87}, "lowest_mixture_of_other_formulas": [{"formula": "La3Ga5O12", "space_group": "Ia-3d", "share_of_atoms": 0.571, "formation_energy_eV_per_atom": -2.747, "structure_is_from": "the Materials Project"}, {"formula": "La4Ga2O9", "space_group": "P2_1/c", "share_of_atoms": 0.429, "formation_energy_eV_per_atom": -3.22, "structure_is_from": "the Materials Project"}], "energy_above_that_mixture_meV_per_atom": -10}, "measured": ["Measured on LaGaO3 (orthorhombic perovskite, Pnma): band gap 4.4 eV.", "Measured on LaGaO3 (Pnma): band gap 4.4 eV.", "Measured on LaGaO3 (perovskite, Pnma): density 7.208 g/cm³ (from unit-cell volume).", "Measured on LaGaO3 (Pnma): volume 11.78 Å³/atom (diffraction).", "Measured on LaGaO3 (Pnma): volume 11.74 Å³/atom (diffraction)."], "notes_on_the_results": {"notes": ["Through its 12 O, La shares faces with 6 La and 8 Ga, and corners with 12 La. Through its 6 O, Ga shares faces with 8 La, and corners with 6 Ga (Ga–O–Ga 157 to 180°).", "The crystal lies 6 meV per atom above another structure of this formula, a measured one (COD 1526869) in space group Pnma. That structure has a formation energy of −2.966 eV per atom and 11.8 Å³ per atom, and is listed with 20 atoms in its primitive cell. On its own mesh of k-points, that structure's gap is 4.5 eV in r²SCAN.", "No moments survive from a start with parallel spins.", "The band gap is indirect, from the zone-boundary point k = (0, 0, 1) to Γ. The least direct gap lies at Γ. Here k is in the reciprocal axes of the conventional cell."]}, "run_times": {"relaxation_and_ground_state": ["The learned potential PET-MAD, first guess at the structure, which DFT may not use (10 atoms): 11 s on 4 vCPUs (Intel Xeon).", "r²SCAN single point, 2 runs (10 atoms): 8 s (7×7×7 k-mesh) and 9 s (75 k-points, spin-polarised) on 4 vCPUs (AMD EPYC).", "r²SCAN relaxation (10 atoms, 75 k-points, 5 steps): 6 s on 4 vCPUs (AMD EPYC).", "r²SCAN single point with band energies, 2 runs (10 atoms, 75 k-points): 5 s (bands at 6 k-points) and 10 s (bands at 62 k-points) on 4 vCPUs (AMD EPYC).", "Together these used 3.3 vCPU-minutes."]}}